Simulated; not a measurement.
{"formula": "Pu2VCl8", "space_group": "C2/m", "property": "band gap", "method": {"name": "HSE06, without phonons or spin–orbit coupling", "program": "dft", "known_error": "We have no test on such magnets, and in our tests on four magnetic dioxides of actinides HSE06 missed the measured gap by 0.3 eV on average."}, "notes": ["HSE06 can hold up moments and open a false gap in a compound that is really a metal, as many with one d electron or a mixed valence are.", "Spin–orbit coupling, which is left out, splits a partly filled f shell, and may change this gap markedly.", "Coordinates of k are in the reciprocal axes of the conventional cell.", "The remaining notes are on the crystal's structure and ground state.", "A partly filled 5f shell has several states in r²SCAN, and a calculation can end in one that is up to 0.1 eV per atom above the lowest, with another gap and another ranking of the magnetic orders.", "r²SCAN puts the filled 5f levels of plutonium too high and the empty ones too low, so the real gap may be much wider than r²SCAN's, as it was by 1.5 to 2 eV in our tests of three dioxides.", "r²SCAN+U+rVV10 can choose the wrong magnetic order, or give one to a crystal that really has none."], "caution": "The crystal's structure or ground state is in some doubt; see the notes after the results.", "structure": {"cell": {"a": 19.823, "b": 3.878, "c": 7.22, "beta": 95.34}, "sites": [["Pu", "4i", 0.3448, 0, 0.6719], ["V", "2a", 0, 0, 0], ["Cl", "4i", 0.1034, 0, 0.5337], ["Cl", "4i", 0.126, 0, 0.0329], ["Cl", "4i", 0.2596, 0, 0.3124], ["Cl", "4i", 0.4914, 0, 0.7755]], "relaxed_in": "r²SCAN+U+rVV10 (U = 1 eV on V)", "starting_structure": "a calculated one from the Alexandria database"}, "values": {"band_gap_eV": 2.16, "gap_type": "direct", "valence_top_at": "Γ", "conduction_bottom_at": "Γ", "least_direct_gap_eV": 2.16, "band_gap_with_spin_orbit_eV": null, "sizes_of_the_largest_moments_within_atomic_spheres_μB": {"Pu": 4.7, "V": 2.51}}, "ground_state": {"method": "r²SCAN+U+rVV10", "program": "dft", "energy_above_hull_meV_per_atom": 44, "band_gap_eV": 0.56, "band_gap_with_spin_orbit_eV": 0.62, "magnetic_order": "ferromagnetic", "kind_of_order_is_decided_in_this_method": false}, "notes_on_the_results": {"notes": ["Both edges belong to the majority spin.", "The conduction bands are as low at the zone-boundary point k = (1, 0, −0.5), to within 0.01 eV.", "HSE06 with spin–orbit coupling isn't set up here for magnets. The change that the coupling makes in r²SCAN+U+rVV10 would leave a gap of 2.22 eV, but what it does to this partly filled shell there needn't hold in HSE06.", "The remaining notes are on the crystal's structure and ground state.", "The ground state's moments on plutonium are the spins alone, without the orbital moments that spin–orbit coupling brings. The real moments on plutonium, and their order, may be quite different, or they may vanish.", "The magnetic order is undecided, since the lowest states are too close to rank with confidence."]}, "run_times": {"this_property": ["HSE06 single point with band energies, 2 runs (11 atoms, 36 k-points, bands at 7 k-points, spin-polarised): 8.5 to 16 min each on 16 vCPUs (Intel Xeon).", "PBEsol+U single point, 2 runs (11 atoms, 10 k-points, spin-polarised): 24 s to 3.5 min each on 4 vCPUs (Intel Xeon).", "PBEsol+U search for the lowest filling of the orbitals (11 atoms, 10 k-points, spin-polarised, light settings): 2.5 min on 4 vCPUs (Intel Xeon).", "Together these used 6.9 vCPU-hours."]}}